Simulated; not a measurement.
{"property": "hyperfine couplings of a paramagnetic defect, as ESR and ENDOR would see them", "host": "hexagonal La₂O₃", "formula": "La2O3", "defect": "a vacancy of O next to a vacancy of O", "symbol": "v_O–v_O", "charge": 1, "spin_S": "1/2", "lies_on": "site 1 of O's 2 kinds (6 La at a mean 2.73 Å in the crystal) and site 2 of O's 2 kinds (4 La at a mean 2.39 Å in the crystal)", "method": "Every coupling is calculated by DFT, and not measured, in the plane-wave PAW program VASP 6.6.1 (a patched build), with the tensors as in Szász, Hornos, Marsman and Gali (Phys. Rev. B 88, 075202). Each is under its method's name: the screened hybrid HSE06; DD-PBE0, an unscreened hybrid with a share of 1/ε∞ = 0.225 of exact exchange (with ε∞ from r²SCAN in our DFT code); the meta-GGA r²SCAN; or the GGA PBEsol. With less exact exchange a trapped carrier tends to spread further. The cell has 120 sites, on r²SCAN's lattice from our DFT code, with the Γ point alone, a cutoff of 400 eV and the PAW files La_GW and O. The starting structure and the spin came from an earlier search over sites, shapes and spins, in r²SCAN and HSE06 in our DFT code. HSE06 relaxed it at that spin, aiming at forces under 0.05 eV/Å. Each method was then made self-consistent at that one structure and spin, from HSE06's orbitals. The contact term includes VASP's perturbative term for the core's polarisation at O, which VASP finds with a GGA's potential in every method. It leaves out the frozen core's polarisation at La. No quadrupole coupling is given for La, as the field gradient there depends too much on the PAW file or on spin–orbit coupling. The calculation is scalar-relativistic, with no spin–orbit coupling, and so has no g shift and no orbital term. It has no vibrations either. Nuclear spins, moments and abundances are from EasySpin's table, after Stone (IAEA INDC(NDS)-0658 and 0650).", "lab_check": "Couplings of a host's own d metal, or of a guest like it, with spin in its d shell are hardly checked, and may be as poor as those of other transition metals. For transition-metal guests' own nuclei, the method missed its check against 28 measured couplings: HSE06's median error in a coupling's size was 39%, with 8 within 30%. DD-PBE0's was 39%, r²SCAN's 51% and PBEsol's 48%. Even the 16 d³ and d⁵ ions of V to Fe, which have little orbital moment, were all too small in size in HSE06, by 30 to 57%. The 5 d⁷ and d⁸ ions of Co, Ni and Cu, whose orbital term is left out, were all too large, by 15 to 216%. For nuclei other than transition-metal guests' own, the method passed its check against 73 measured couplings of 45 centres: HSE06's median error in a coupling's size was 7%, with 65 within 30%. DD-PBE0's was 7%, r²SCAN's 10% and PBEsol's 19%. HSE06's median error in 16 measured quadrupole couplings' sizes was 8%, and 58 of 71 centres had the point group of their source's model. Signs weren't checked, and many of the measured values were read from abstracts or from others' tables. Another 8 measured centres have no finished calculation.", "known_error": "In tests in HSE06 on a few centres, the largest coupling of the atom with the most spin changed by up to 7% in a cell twice as large (5 centres, in SiC, AlN, Si₃N₄ and HfO₂), by up to 3% with a higher cutoff and finer grids (9 centres), and by under 1% when relaxed further (10). In the first two of those tests, weaker couplings changed by up to 11% and 6%. All of those were at the Γ point. For five more centres in smaller cells of InGaZnO₄, In₂O₃ and ZnO, three of them at a mean-value point, the higher cutoff and finer grids changed none by over 4%. In narrower gaps the spin reaches further, and the errors are larger: for Se⁺ in Si, in PBEsol, 512 sites on a mesh changed the nearest Si's coupling by about 20%, and a weaker one by over a factor of two. Each PAW file was tested on a few small radicals or free ions, against all-electron X2C in PySCF in the same functional, with the coupling's operator by our own code. Each isotope below has VASP's error in a for the worst test with s-like spin, and for the worst with pure p or d spin, whose a comes from polarisation alone, where there was such a test. Those errors are percentages of the all-electron HSE06 value, and a positive one lies on the side away from zero. With p or d spin, much of r²SCAN's and PBEsol's difference from HSE06 in a is this error in the core's treatment, so b and the atoms' spins compare the functionals more fairly. The field gradients weren't tested in that way. Quadrupole couplings of B, Zn, Ga, Ge and In may be somewhat off. Searching 61 defects again, with three times the random moves, found a lower state at 7 of their 183 stable charges (4%).", "definitions": "Couplings are for H = S·A·I, with the state's whole spin S, and include the sign of the isotope's magnetic moment. The isotropic part a is the contact term. The axial part b is half of the dipolar principal value of largest size, so an axial tensor has a + 2b along its axis and a − b across it. At g = 2, 28.0 MHz splits a line by 1 mT. Vzz is the electric field gradient's principal value of largest size, and η is |Vxx − Vyy|/|Vzz|. In the methods other than HSE06, b and Vzz are from the principal values whose axes lie nearest to HSE06's. An atom's spin is the net spin, in electrons, of all the space that is nearer to it than to any other atom, so a vacancy's is shared among its neighbours. The parts by angular momentum are those within its PAW sphere, which misses much of a diffuse orbital and can take in some of a neighbour's. Places are in Å from the defect's middle. They and the axes are in the Cartesian frame of the primitive cell below. A small v is a vacancy.", "notes": ["Spin lies in the d shell of La. Except in high-spin d⁵ and octahedral d³, the missing orbital term can change its couplings by up to a factor of three, or even their sign."], "structure_in_HSE06": {"in_words": "A 6-fold site of O is empty. A 4-fold site of O is empty. The two empty sites are 3.14 Å apart.", "atoms_as_element_x_y_z_spin": ["La -3.00 -1.73 -0.38 0.17", "La -1.03 1.86 -0.43 0.10", "La 1.09 -1.82 -0.44 0.10", "La -0.98 -0.56 -3.66 0.14", "O -2.87 -1.66 -2.77 0.04", "La -1.04 -0.62 2.62 -0.03", "La 0.99 2.89 2.65 0.09", "O -1.00 1.65 -2.80 0.04", "O 0.93 -1.70 -2.80 0.04", "La 3.01 1.74 -0.47 0.08", "La 3.01 -0.59 2.65 0.09", "O -0.96 1.68 3.23 0.01", "O 0.99 -1.68 3.23 0.01", "O 0.99 2.83 -1.07 0.01", "O 2.95 -0.56 -1.07 0.01", "O 2.93 1.69 3.27 0.02", "O -1.01 -2.86 1.06 0.01", "O -2.99 0.56 1.06 0.01"]}, "spin_on_all_atoms_by_element": {"HSE06": {"La": 0.74, "O": 0.26}, "DD-PBE0": {"La": 0.74, "O": 0.26}, "r²SCAN": {"La": 0.74, "O": 0.26}, "PBEsol": {"La": 0.77, "O": 0.23}}, "isotopes": {"¹³⁹La": {"I": "7/2", "γ/2π_MHz/T": 6.061, "Q_barn": 0.2, "natural_abundance_percent": 99.91, "tests_on_radicals": {"with pure d spin": "none", "with s-like spin": {"all_electron_a_in_HSE06_MHz": 2920, "VASP's_error_percent": {"HSE06": -8, "r²SCAN": -11, "PBEsol": -17}}, "VASP's_error_in_b_in_HSE06_percent": -2}}, "¹⁷O": {"I": "5/2", "γ/2π_MHz/T": -5.774, "Q_barn": -0.0256, "natural_abundance_percent": 0.038, "tests_on_radicals": {"with s-like spin": {"all_electron_a_in_HSE06_MHz": -275, "VASP's_error_percent": {"HSE06": 3, "r²SCAN": 15, "PBEsol": 6}}, "with pure p spin": {"all_electron_a_in_HSE06_MHz": -58.8, "VASP's_error_percent": {"HSE06": 5, "r²SCAN": 69, "PBEsol": 19}}, "VASP's_error_in_b_in_HSE06_percent": 2}}}, "about_the_shells": "No symmetry was imposed on the runs. The approximate point group has those of the crystal's operations that keep the nearby atoms within 0.07 Å (0.2 Å in a flexible network, if its bonds match), and the main spins and their couplings within 15%, in HSE06 or on a mesh if one was run. Spins and tensors are averaged over it, since the supercell and its k-point often have less symmetry than the defect. Where they split like nuclei by more than that, the group found is too low. A shell is the nuclei of one element that lie about as far from the defect's middle and whose principal values match within about 5% of the largest, by symmetry or by chance. Its values are their mean, and its place, neighbours and axis are those of one of them. Only the defect's own atoms, those with the most spin and the most strongly coupled are given, and none that lies nearly as close to the defect's image in the next cell. The values are for one frozen structure, whose spin can be gathered on fewer atoms than ESR finds. A real centre that hops or tunnels between like distortions shows their average, and one on another of the host's sites may differ.", "approximate_point_group": "Cs", "shells": [{"nucleus": "¹³⁹La", "count": 1, "role": "the one with the most spin in HSE06", "place_Å": "-3.00 -1.73 -0.38", "neighbours": "6 O at 2.35 to 2.71 Å", "spin_on_each_atom": {"HSE06": 0.167, "DD-PBE0": 0.166, "r²SCAN": 0.166, "PBEsol": 0.148}, "spin_in_its_sphere_in_HSE06": {"s": 0.004, "p": 0.011, "d": 0.032, "f": 0.006}, "isotropic_a_MHz": {"HSE06": 218, "DD-PBE0": 216, "r²SCAN": 235, "PBEsol": 193}, "axial_b_MHz": {"HSE06": 23.9, "DD-PBE0": 24.2, "r²SCAN": 23.1, "PBEsol": 22.1}, "principal_values_in_HSE06_MHz": [266, 196, 191], "axis_of_b_in_HSE06": "0.82 0.47 -0.33"}, {"nucleus": "¹³⁹La", "count": 1, "place_Å": "-0.98 -0.56 -3.66", "from_the_nearest_atom_with_the_most_spin_Å": 4.02, "neighbours": "6 O at 2.35 to 2.62 Å", "spin_on_each_atom": {"HSE06": 0.136, "DD-PBE0": 0.135, "r²SCAN": 0.142, "PBEsol": 0.128}, "spin_in_its_sphere_in_HSE06": {"s": 0.003, "p": 0.005, "d": 0.043, "f": 0.004}, "isotropic_a_MHz": {"HSE06": 153, "DD-PBE0": 152, "r²SCAN": 171, "PBEsol": 152}, "axial_b_MHz": {"HSE06": 7.58, "DD-PBE0": 7.88, "r²SCAN": 7.12, "PBEsol": 7.72}, "principal_values_in_HSE06_MHz": [168, 145, 145], "axis_of_b_in_HSE06": "-0.03 -0.01 1.00"}, {"nucleus": "¹³⁹La", "count": 2, "place_Å": "0.99 2.89 2.65", "from_the_nearest_atom_with_the_most_spin_Å": 6.82, "neighbours": "6 O at 2.32 to 2.76 Å", "spin_on_each_atom": {"HSE06": 0.087, "DD-PBE0": 0.084, "r²SCAN": 0.113, "PBEsol": 0.067}, "spin_in_its_sphere_in_HSE06": {"s": 0.002, "p": 0.007, "d": 0.015, "f": 0.003}, "isotropic_a_MHz": {"HSE06": 110, "DD-PBE0": 106, "r²SCAN": 158, "PBEsol": 79.1}, "axial_b_MHz": {"HSE06": 15.7, "DD-PBE0": 15.5, "r²SCAN": 19.5, "PBEsol": 12.7}, "principal_values_in_HSE06_MHz": [142, 95.1, 94.1], "axis_of_b_in_HSE06": "-0.06 0.78 0.62"}, {"nucleus": "¹³⁹La", "count": 1, "place_Å": "-1.04 -0.62 2.62", "from_the_nearest_atom_with_the_most_spin_Å": 3.75, "neighbours": "6 O at 2.33 to 2.76 Å", "spin_on_each_atom": {"HSE06": -0.034, "DD-PBE0": -0.03, "r²SCAN": -0.058, "PBEsol": 0.005}, "spin_in_its_sphere_in_HSE06": {"s": -0.002, "p": -0.003, "d": -0.008}, "isotropic_a_MHz": {"HSE06": -102, "DD-PBE0": -95.4, "r²SCAN": -142, "PBEsol": -49.8}, "axial_b_MHz": {"HSE06": -9.81, "DD-PBE0": -9.35, "r²SCAN": -13.2, "PBEsol": -4.48}, "principal_values_in_HSE06_MHz": [-121, -95.9, -87.9], "axis_of_b_in_HSE06": "-0.35 -0.20 0.91"}, {"nucleus": "¹³⁹La", "count": 1, "place_Å": "3.01 1.74 -0.47", "from_the_nearest_atom_with_the_most_spin_Å": 6.94, "neighbours": "6 O at 2.33 to 2.74 Å", "spin_on_each_atom": {"HSE06": 0.084, "DD-PBE0": 0.081, "r²SCAN": 0.109, "PBEsol": 0.064}, "spin_in_its_sphere_in_HSE06": {"s": 0.002, "p": 0.006, "d": 0.015, "f": 0.003}, "isotropic_a_MHz": {"HSE06": 82.1, "DD-PBE0": 76.3, "r²SCAN": 128, "PBEsol": 40.4}, "axial_b_MHz": {"HSE06": 14.6, "DD-PBE0": 14.3, "r²SCAN": 18.1, "PBEsol": 11.3}, "principal_values_in_HSE06_MHz": [111, 67.7, 67.3], "axis_of_b_in_HSE06": "-0.56 -0.32 0.77"}, {"nucleus": "¹³⁹La", "count": 2, "place_Å": "1.09 -1.82 -0.44", "from_the_nearest_atom_with_the_most_spin_Å": 4.09, "neighbours": "5 O at 2.32 to 2.77 Å", "spin_on_each_atom": {"HSE06": 0.103, "DD-PBE0": 0.106, "r²SCAN": 0.072, "PBEsol": 0.132}, "spin_in_its_sphere_in_HSE06": {"p": 0.006, "d": 0.022, "f": 0.005}, "isotropic_a_MHz": {"HSE06": -28.3, "DD-PBE0": -25.5, "r²SCAN": -48.9, "PBEsol": 9.16}, "axial_b_MHz": {"HSE06": 23.8, "DD-PBE0": 24.0, "r²SCAN": 23.7, "PBEsol": 21.0}, "principal_values_in_HSE06_MHz": [-61.5, -42.8, 19.4], "axis_of_b_in_HSE06": "0.80 -0.15 0.58"}, {"nucleus": "¹⁷O", "count": 1, "place_Å": "-4.87 -2.81 1.05", "from_the_nearest_atom_with_the_most_spin_Å": 2.59, "neighbours": "6 La at 2.59 to 2.82 Å", "spin_on_each_atom": {"HSE06": 0.007, "DD-PBE0": 0.007, "r²SCAN": 0.007, "PBEsol": 0.007}, "spin_in_its_sphere_in_HSE06": {"s": 0.001, "p": 0.005}, "isotropic_a_MHz": {"HSE06": -5.71, "DD-PBE0": -5.63, "r²SCAN": -6.51, "PBEsol": -4.94}, "core's_part_of_a_in_HSE06_MHz": 0.71, "axial_b_MHz": {"HSE06": -1.0, "DD-PBE0": -1.0, "r²SCAN": -1.01, "PBEsol": -0.88}, "principal_values_in_HSE06_MHz": [-7.7, -4.71, -4.7], "axis_of_b_in_HSE06": "-0.54 -0.31 0.78", "quadrupole_coupling_eQVzz/h_MHz": {"HSE06": 0.58, "DD-PBE0": 0.57, "r²SCAN": 0.49, "PBEsol": 0.48}, "η_in_HSE06": 0.1}, {"nucleus": "¹⁷O", "count": 2, "place_Å": "-1.00 3.94 1.04", "from_the_nearest_atom_with_the_most_spin_Å": 6.18, "neighbours": "6 La at 2.55 to 2.80 Å", "spin_on_each_atom": {"HSE06": 0.006, "DD-PBE0": 0.006, "r²SCAN": 0.006, "PBEsol": 0.007}, "spin_in_its_sphere_in_HSE06": {"s": 0.001, "p": 0.003}, "isotropic_a_MHz": {"HSE06": -4.81, "DD-PBE0": -4.76, "r²SCAN": -5.29, "PBEsol": -4.6}, "core's_part_of_a_in_HSE06_MHz": 0.44, "axial_b_MHz": {"HSE06": -0.7, "DD-PBE0": -0.71, "r²SCAN": -0.71, "PBEsol": -0.71}, "principal_values_in_HSE06_MHz": [-6.22, -4.14, -4.07], "axis_of_b_in_HSE06": "-0.02 0.54 0.84", "quadrupole_coupling_eQVzz/h_MHz": {"HSE06": 0.44, "DD-PBE0": 0.43, "r²SCAN": 0.36, "PBEsol": 0.35}, "η_in_HSE06": 0.82}], "agreement_between_methods": {"about": "Each is against HSE06. The overlap is 1 − Σ|s − s′|/Σ(|s| + |s′|) over all atoms, and is 1 where their spins are the same. The counts and the mean are over the shells above that have a principal value of 5 MHz or more in HSE06, and the mean is of the changes' sizes, in the principal value whose axis lies nearest to that of HSE06's largest. DD-PBE0 has nearly HSE06's share of exact exchange in this host, so their agreement is little test.", "DD-PBE0": {"overlap_of_the_atoms'_spins": 0.99, "shells_with_the_same_sign_of_a": "8 of 8", "same_strongest_shell": true, "mean_change_in_the_largest_principal_value_percent": 3}, "r²SCAN": {"overlap_of_the_atoms'_spins": 0.9, "shells_with_the_same_sign_of_a": "8 of 8", "same_strongest_shell": true, "mean_change_in_the_largest_principal_value_percent": 25}, "PBEsol": {"overlap_of_the_atoms'_spins": 0.88, "shells_with_the_same_sign_of_a": "7 of 8", "same_strongest_shell": true, "mean_change_in_the_largest_principal_value_percent": 28}}, "host_crystal": {"space_group": "P-3m1", "primitive_cell_Å": ["3.9352 0.0000 0.0000", "-1.9676 3.4080 0.0000", "0.0000 0.0000 6.1270"], "supercell_matrix": [[2, 4, 0], [2, -2, 0], [-1, -2, -2]], "nearest_image_Å": 13.6}, "run_times": ["a rough start in PBEsol or PBEsol+U, an HSE06 relaxation, and the couplings in HSE06 and then in the three other methods, in VASP (118 atoms): 12,326 s on 16 vCPUs (AMD EPYC)."]}